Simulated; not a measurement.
{"formula": "LaHfCo", "space_group": "P4/nmm", "property": "Bader charges", "method": {"name": "r²SCAN, with Bader's analysis of the density", "program": "our DFT code", "known_error": "In our tests on over 100 crystals, our DFT code's and VASP's mean charges of an element differed by 0.01 e in the median, and by about 0.3 e at most, in perchlorates, where our DFT code's match a calculation with all the electrons."}, "notes": ["A Bader charge is not an oxidation state: in a salt it's usually smaller, and in an alloy it also counts how the atoms share the space.", "Our own script averages the atoms' charges, and gives any maximum of the density on a bond between two like atoms of a non-metal or metalloid to those atoms.", "Electrons between the atoms, as in an electride, count as an atom's unless the density has a maximum there.", "The values leave out spin–orbit coupling.", "The remaining notes are on the crystal's structure and ground state.", "r²SCAN puts the magnetic metals Cr, Fe and Co too low in energy beside many of their compounds, so one that has been made can seem unstable, most of all where that element is among its competing phases."], "structure": {"origin_choice": 2, "cell": {"a": 4.56, "c": 6.275}, "sites": [["La", "2c", 0.25, 0.25, 0.3947], ["Hf", "2a", 0.75, 0.25, 0], ["Co", "2c", 0.25, 0.25, 0.8009]], "relaxed_in": "r²SCAN", "starting_structure": "a calculated one from the Alexandria database"}, "values": {"mean_charges_e": {"La": 0.86, "Hf": 1.07, "Co": -1.94}, "mean_basin_volumes_Å3": {"La": 24.9, "Hf": 17.0, "Co": 23.3}}, "ground_state": {"method": "r²SCAN", "program": "our DFT code", "energy_above_hull_meV_per_atom": 142, "magnetic_order": "none"}, "run_times": {"this_property": ["Our DFT code, r²SCAN single point with Bader charges (6 atoms, 640 k-points): 27 s on 4 vCPUs (AMD EPYC)."]}}